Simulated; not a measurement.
{"formula": "DyP5", "space_group": "P2_1/m", "property": "relaxed structure and formation energy", "method": {"name": "r²SCAN", "program": "our DFT code", "known_error": "On compounds of trivalent lanthanides with 4f in the core in our tests, it missed measured volumes by 1.5% and five formation enthalpies by 0.1 eV per atom on average. Its competing phases and elements may have used one too. Put on one zero, their energies agreed within 0.13 meV per atom in nine of ten, but about one magnetic run in fifty ended in another state."}, "notes": ["A learned potential took the relaxation's first steps, and DFT finished it. No distortion of lower symmetry was looked for, except any that an order of spins or orbitals brings, so the crystal may be unstable against one.", "The hull is built from a list of measured and predicted phases of these elements, in the same method. Most of those were relaxed by a learned potential and then loosely by DFT, which in a few left the potential's cell as it was.", "A label such as P1 counts that element's sites, in the structure's order.", "Our list of phases has no other structure of this formula, so none was compared.", "Dy is calculated as trivalent, with its 4f electrons held in the core, so their moment and levels are left out. Its PAW file is pslibrary's, regenerated with an added f projector that was set by agreement with VASP."], "caution": "Some of these results are doubtful; see the notes after them.", "structure": {"cell": {"a": 4.958, "b": 9.404, "c": 5.356, "beta": 102.34}, "sites": [["Dy", "2e", 0.0034, 0.25, 0.3476], ["P", "2e", 0.2795, 0.25, 0.8942], ["P", "4f", 0.2875, 0.529, 0.4035], ["P", "4f", 0.3845, 0.5921, 0.045]], "relaxed_in": "r²SCAN", "before_relaxation": {"source": "a calculated one from the Materials Project", "space_group": "P2_1/m", "cell": {"a": 4.958, "b": 9.389, "c": 5.35, "beta": 102.29}, "sites": [["Dy", "2e", 0.0027, 0.25, 0.3475], ["P", "2e", 0.2806, 0.25, 0.8939], ["P", "4f", 0.2883, 0.5288, 0.4032], ["P", "4f", 0.3852, 0.5921, 0.0455]]}}, "values": {"formation_energy_eV_per_atom": -0.652, "energy_above_hull_meV_per_atom": 0, "band_gap_eV": 0.3, "gap_is_direct": false, "least_direct_gap_eV": 0.98, "density_g_per_cm3": 4.32, "volume_Å3_per_atom": 20.33, "magnetic_order_without_4f_moments": "none", "dimensions_of_bonding": 3, "is_polar": false, "nearest_neighbours_Å": {"P–P": 2.16, "Dy–P": 2.93}, "neighbours": {"Dy": "8 P at 2.93 to 3.03 Å [1 more P at 3.88 Å]", "P1": "2 P at 2.20 Å (85° apart) and 2 Dy at 2.96 and 3.03 Å", "P2": "2 P at 2.16 and 2.21 Å (96° apart) and 2 Dy at 2.96 and 3.00 Å", "P3": "3 P (1 at 2.16, 1 at 2.19 and 1 at 2.20 Å) and 1 Dy at 2.93 Å"}, "lowest_mixture_of_other_formulas": [{"formula": "P", "space_group": "P2/c", "share_of_atoms": 0.667, "formation_energy_eV_per_atom": -0.02, "lies_below_the_elements_reference": true}, {"formula": "DyP", "space_group": "Fm-3m", "share_of_atoms": 0.333, "formation_energy_eV_per_atom": -1.868, "structure_is_from": "the Materials Project"}], "energy_above_that_mixture_meV_per_atom": -17}, "notes_on_the_results": {"notes": ["With a gap as narrow as this crystal's, r²SCAN can put the wrong valley lowest, as it does in Ge.", "The formation energy is relative to hcp Dy (with weak ferromagnetic 5d moments in r²SCAN; another order or stacking of that metal may lie slightly lower) and black P (measured enthalpies start from red P or else from white P, which lies higher).", "The relaxed crystal is itself among the listed phases, one from the Materials Project, and the Materials Project or the COD lists a sample in its space group.", "Formation energies here have false steps from one lanthanide to the next. The energy above the hull mostly cancels these steps. These calculations overstate the lanthanides' contraction. In our r²SCAN tests against measured cells, insulators' volumes were typically 2% too large with Pr or Nd and 1 to 2% too small with Dy to Tm, against 0.5% too large with Y, La or Lu.", "No moments survive from a start with parallel spins.", "The band gap is indirect, from the zone-boundary point k = (0.5, 0, 0) to a point near k = (0, 0.08, 0.5). The least direct gap lies at a point near k = (0, 0.08, 0.5). Here k is in the reciprocal axes of the conventional cell.", "In r²SCAN, a gap as narrow as this crystal's is often half the real one, or less."]}, "run_times": {"relaxation_and_ground_state": ["Our DFT code, r²SCAN single point, 3 runs (12 atoms): from 14 s (168 k-points) to 20 s (160 k-points) on 4 vCPUs (AMD EPYC), summing to 49 s.", "Our DFT code, r²SCAN relaxation (12 atoms, 90 k-points, 7 steps): 7 s on 16 vCPUs (AMD EPYC).", "Our DFT code, r²SCAN single point with band energies (12 atoms, 108 k-points, bands at 178 k-points): 10 s on 16 vCPUs (AMD EPYC).", "Our DFT code, r²SCAN single point with band energies, 2 runs (12 atoms, 108 k-points): 7 s (bands at 9 k-points) and 10 s (bands at 29 k-points) on 4 vCPUs (AMD EPYC).", "Together these used 8.9 vCPU-minutes."]}}